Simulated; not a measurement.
{"formula": "Sr2TaVO6", "space_group": "I4/m", "property": "band gap", "method": {"name": "HSE06, without phonons or spin–orbit coupling, but for the values that name the coupling", "program": "dft", "known_error": "In our tests on seven magnetic oxides of Ti or V, HSE06's gap was 0.9 to 2.2 eV wider than the measured one."}, "notes": ["Whether the gap is direct is judged in the zone of the magnetic cell, which is twice as large as the crystal's primitive cell and folds its bands.", "HSE06 can hold up moments and open a false gap in a compound that is really a metal, as many with one d electron or a mixed valence are.", "That is with the moments along c, and is only an estimate, since a magnet's band edges may be other states in the two methods.", "The remaining notes are on the crystal's structure and ground state.", "r²SCAN+U can choose the wrong magnetic order, or give one to a crystal that really has none.", "With a U, an order of the d orbitals can distort a crystal far more than it really does."], "caution": "The crystal's structure or ground state is in some doubt; see the notes after the results.", "values": {"band_gap_eV": 2.06, "gap_type": "indirect", "least_direct_gap_eV": 2.12, "band_gap_with_spin_orbit_eV": 2.06, "sizes_of_the_largest_moments_within_atomic_spheres_μB": {"V": 1.49}}, "structure": {"cell": {"a": 5.548, "c": 8.092}, "sites": [["Sr", "4d", 0, 0.5, 0.25], ["Ta", "2a", 0, 0, 0], ["V", "2b", 0, 0, 0.5], ["O", "4e", 0, 0, 0.2447], ["O", "8h", 0.2141, 0.286, 0]], "relaxed_in": "r²SCAN+U (U = 1 eV on V)", "starting_structure": "a calculated one from the Open Quantum Materials Database"}, "ground_state": {"method": "r²SCAN+U", "program": "dft", "energy_above_hull_meV_per_atom": 0, "band_gap_eV": 0.77, "band_gap_with_spin_orbit_eV": 0.77, "magnetic_order": "antiferromagnetic"}, "notes_on_the_results": {"notes": ["Spin–orbit coupling doesn't change the gap in r²SCAN+U on this structure, and so is taken not to change HSE06's.", "The remaining notes are on the crystal's structure and ground state.", "The crystal's relaxation began in space group C2/m with 10 atoms in the primitive cell, and ended within 0.03 Å of the higher symmetry of space group I4/m.", "Against the structure on which the magnetic orders were first compared, the lowest one's relaxation strains the crystal by up to 1.8% and shifts atoms by up to 0.21 Å."]}, "run_times": {"this_property": ["HSE06 single point with band energies (20 atoms, 36 k-points, bands at 8 k-points, spin-polarised): 95 s on 16 vCPUs (Intel Xeon)."]}}